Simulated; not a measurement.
{"formula": "CaAg2ZrF8", "space_group": "I-4", "property": "surface energy and band edges", "of": {"face": "(1 0 0)", "termination": "F, with F at 0.15 Å and 2 F at 0.29 Å beneath it as cut"}, "method": {"name": "r²SCAN on a slab, with HSE06 for the band edges that are marked so", "program": "dft", "known_error": "In our tests on ten faces, ionisation energies were on average 0.4 eV off in HSE06 and 0.8 in r²SCAN, and up to 1.1 and 1.7 too low (MgO), and seven faces' affinities 0.3 and 0.4 eV off on average, and up to 0.9 and 1.2; the surface energy is untested."}, "notes": ["The band edges are the crystal's own, and leave out the face's states in the gap.", "The cut breaks 6.9 Ag–F (2.29 to 2.30 Å), 3.4 Ca–F (2.36 Å) and 3.4 Zr–F (2.11 Å) bonds per nm², for the two new faces together.", "The slab is bare and stoichiometric. A learned potential (PET-OMat) chose its cut and starting positions, from which r²SCAN relaxed it, with its middle held. A reconstruction may have been missed.", "The remaining notes are on the crystal's structure and ground state.", "r²SCAN puts Cu's and Ag's filled d levels too high, so such a compound's gap is typically 1 to 2 eV too narrow, and can close."], "caution": "Some of these results are doubtful; see the notes after them.", "values": {"surface_energy_J_per_m2": 0.42, "ionisation_energy_eV": 6.32, "electron_affinity_eV": 3.46, "ionisation_energy_hse06_eV": 7.38, "electron_affinity_hse06_eV": 3.0, "gap_at_face_eV": 2.64, "empty_surface_states_below_conduction_bottom_eV": 0.21, "tensile_surface_stress_averaged_over_directions_N_per_m": 0.0, "outer_atoms_move_out_from_slab_middle_A": {"F": -0.31}}, "structure": {"cell": {"a": 5.786, "c": 10.051}, "sites": [["Ag", "2a", 0, 0, 0], ["Ag", "2c", 0, 0.5, 0.25], ["Ca", "2b", 0, 0, 0.5], ["Zr", "2d", 0, 0.5, 0.75], ["F", "8g", 0.1566, 0.3341, 0.9172], ["F", "8g", 0.1869, 0.2121, 0.679]], "relaxed_in": "r²SCAN", "starting_structure": "a calculated one, made by putting other elements into a structure from the Materials Project or the Crystallography Open Database and relaxing it with the learned potential PET-OMat", "slab": {"atoms": 72, "thickness_A": 17.4, "surface_cell": {"a": 5.79, "b": 10.05, "gamma": 90.0}}}, "ground_state": {"method": "r²SCAN", "program": "dft", "energy_above_hull_meV_per_atom": 36, "magnetic_order": "none"}, "notes_on_the_results": {"notes": ["Relaxing moves F atoms by up to 1.3 Å, so the values are of a face that has rearranged, and may no longer end as it was cut."]}, "run_times": {"this_property": ["The learned potential PET-OMat, first guess at the structure, which DFT may not use (12 atoms): 8 s on 4 vCPUs (Intel Xeon).", "The learned potential PET-OMat, screening and relaxations of candidate slabs, 5 runs (at most 128 atoms): from 1.9 min (1 face) to 8.2 min (12 faces) on 16 vCPUs, summing to 20 min.", "r²SCAN single point, 21 runs: from 6 s (48 atoms, 4 k-points, cell with vacuum) to 15 min (72 atoms, 60 k-points, cell with vacuum) on 16 vCPUs, summing to 58 min.", "r²SCAN single point, 6 runs: from 20 s (12 atoms, 96 k-points) to 53 s (24 atoms, 36 k-points) on 4 vCPUs (Intel Xeon), summing to 3.3 min.", "r²SCAN relaxation in a fixed cell, 4 runs (6 k-points, cell with vacuum): from 34 s (72 atoms, 8 steps) to 1.8 min (72 atoms, 10 steps) on 16 vCPUs, summing to 4.1 min.", "r²SCAN single point with band energies, 2 runs (72 atoms, cell with vacuum): 3.2 min (12 k-points, bands at 20 k-points) and 3.3 min (8 k-points, bands at 18 k-points) on 16 vCPUs (Intel Xeon).", "r²SCAN single point with band energies (12 atoms, 4×4×4 k-mesh, bands at 1 k-point): 16 s on 4 vCPUs (Intel Xeon).", "HSE06 single point with band energies (12 atoms, 4×4×4 k-mesh, bands at 1 k-point): 29 s on 16 vCPUs (AMD EPYC).", "HSE06 single point, 2 runs (48 atoms, cell with vacuum): 81 s (4 k-points) and 2.6 min (6 k-points) on 16 vCPUs (Intel Xeon).", "Together these used 25 vCPU-hours.", "These runs were for 7 cuts of its faces together."]}}